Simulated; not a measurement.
{"material": "amorphous SiO₂/largely crystalline HfO₂ with an oxide layer of 75% Ba and 25% W", "family": "dipole layers between amorphous silica and largely crystalline hafnia", "design": {"dopant": "W", "codopant": "Ba", "share": 75}, "added_cations_1e14_per_cm2": {"Ba": 5.44, "W": 1.81}, "method": "Learned potentials made this structure. NEP89 quenched the two films, and PET-MAD relaxed them, and then, with every mass set to 25 u, melted the middle of the stack at 5000 K, held it at 3200 K for 4.5 ps, cooled it to 1400 K in 9 ps and then to 100 K, and relaxed it. r²SCAN at 500 eV (PAW, Γ point, dipole correction) then relaxed it for up to 12 steps, towards 0.12 eV/Å. Atoms tagged 0 stayed where the potentials put them, and those tagged 2 moved as one body. The undoped stacks' and crystalline oxides' values were calculated beforehand in the DFT code, with the same PAW files. A threshold shift is the vacuum step of a blank, which is the same stack with a layer of HfO₂, less this stack's.", "check_against_measurements": "This method missed its check: for six elements, differences between mean shifts were 0.32 V off, where 0.25 was allowed and predicting no change gives 0.44. That supports a large change's direction, and not its size. The other quantities are unchecked. No measured shift was compared for Ba. No measured shift was compared for W.", "limits": "There is no silicon channel, gate metal or fixed charge, and the layer was put at the interface by hand. The potentials have no explicit long-range electrostatics. PET-MAD's energies favour large dipoles more than r²SCAN's do, so it probably exaggerates differences between layers. The slab's free faces can set its gap. The melt's height is fixed by an assumed volume for each oxide, which the added thickness mostly repeats.", "note": "This is one small glass. Its step scatters from glass to glass by 0.6 to 1.2 V, depending on the layer, so only the mean of many is a prediction. A state's shares are as the DFT code divides it among the atoms, and another division would give other shares.", "zero_of_the_shifts": "The blank only adds HfO₂ to HfO₂, which should shift nothing, yet its vacuum step lies 0.26 ± 0.05 V from that of the stack with no layer, for an unknown cause. So the zero of these shifts is unsure by about that much, and those from the blank were mostly more negative than the measured ones.", "threshold_shift_of_all_cells_V": {"mean": -1.109, "standard_error": 0.077, "cells": 126, "mean_from_the_stack_with_no_layer": -0.844}, "r2SCAN": {"vacuum_step_hafnia_less_silica_eV": 0.378, "slab_gap_eV": 3.0, "highest_filled_state_shares": {"O": 0.94, "Si": 0.0, "Hf": 0.06, "Ba": 0.0, "W": 0.0}, "lowest_empty_state_shares": {"O": 0.39, "Si": 0.0, "Hf": 0.05, "Ba": 0.01, "W": 0.54}, "threshold_shift_V": -0.832, "largest_force_left_eV_per_angstrom": 0.09, "dopants": {"Ba": {"effective_coordination_number": 5.82, "oxygen_bond_angstrom": 2.708, "share_of_its_oxygens_on_Si": 0.43, "share_of_its_oxygens_on_Hf": 0.6}, "W": {"effective_coordination_number": 4.88, "oxygen_bond_angstrom": 1.866, "share_of_its_oxygens_on_Si": 0.0, "share_of_its_oxygens_on_Hf": 0.73}}, "Si_O_Si_bridges": 44, "oxygens_on_one_Si": 9, "O_O_bonds": 0}, "structure_from_the_learned_potentials": {"cell_angstrom": [10.5, 10.5, 30.0], "elements": "O O Si Si Si O O O Si O O Si O O Si O Si O Si Si O O O O O Si O Si O O O O Si O Si Si O O Si O O O O Si O O O O O O Si O O Si O O O O O O Si O Si O Si Si O O O Si Si O O O O O O O Hf O O Hf O Hf O Hf Hf O Hf O Hf Hf O O Hf O O O Hf O O O O O O Hf O O Hf O O Hf O O Hf O Hf O Hf O Hf Hf Hf O Hf O Hf O O O Hf O O O O O O O O O Hf O O Hf Ba O O W O O Ba Ba O O O W O Ba Ba O O O Ba O", "tags": "11100011100110011011101000011110000000100010011110101111001111101011100022111121112122111221121122212221122111211111211112212211121212112211111211111111111111111111", "positions_angstrom": [[4.231, 8.796, 10.136], [0.027, 1.022, 9.685], [0.944, 6.391, 10.946], [5.177, 0.056, 6.869], [10.236, 8.836, 7.254], [8.065, 0.122, 8.568], [5.785, 3.19, 14.541], [1.971, 10.068, 10.54], [7.358, 0.446, 12.074], [1.141, 4.42, 7.648], [4.697, 5.555, 5.688], [3.86, 2.283, 10.914], [8.369, 7.926, 15.808], [2.021, 5.082, 5.283], [1.091, 3.98, 6.082], [1.934, 7.631, 11.383], [4.431, 8.07, 13.619], [6.965, 6.523, 6.831], [9.227, 10.316, 9.725], [4.773, 4.64, 9.435], [1.035, 6.325, 9.333], [5.476, 10.496, 8.432], [8.137, 6.814, 9.244], [4.266, 1.364, 6.469], [8.49, 2.088, 6.839], [3.159, 6.142, 5.814], [2.283, 10.496, 5.498], [5.201, 10.132, 9.995], [1.264, 5.046, 11.707], [2.268, 2.195, 10.459], [5.399, 5.787, 10.357], [9.384, 10.019, 6.458], [2.674, 8.983, 6.012], [4.204, 9.258, 6.589], [2.622, 1.268, 6.482], [8.585, 3.684, 6.495], [8.774, 4.814, 7.675], [2.877, 6.382, 7.401], [1.64, 0.887, 9.598], [6.706, 0.15, 6.262], [2.934, 7.616, 5.13], [1.292, 8.655, 6.843], [10.055, 5.979, 16.664], [8.154, 0.487, 6.99], [1.854, 2.555, 5.903], [8.801, 8.978, 10.75], [3.174, 4.806, 9.4], [5.76, 8.73, 14.173], [4.897, 3.146, 10.02], [9.471, 7.399, 7.062], [5.768, 3.105, 12.966], [7.084, 4.106, 5.904], [9.856, 3.758, 14.217], [9.958, 7.538, 16.079], [6.404, 10.032, 11.064], [4.857, 6.755, 12.715], [10.009, 3.853, 5.649], [5.543, 4.683, 8.052], [3.527, 9.091, 12.667], [9.89, 6.759, 11.321], [8.527, 7.394, 10.692], [6.679, 1.944, 12.286], [2.945, 8.894, 11.142], [2.164, 1.002, 8.041], [5.997, 6.037, 11.825], [2.068, 5.464, 8.464], [0.173, 8.665, 17.013], [4.296, 0.778, 10.672], [8.653, 0.798, 11.094], [8.352, 6.4, 7.694], [6.032, 5.204, 6.578], [10.206, 9.215, 8.835], [9.317, 3.475, 23.226], [1.811, 10.336, 22.607], [4.473, 1.481, 21.254], [4.228, 6.287, 18.856], [7.492, 9.708, 17.922], [9.164, 7.26, 19.698], [3.254, 8.736, 23.055], [4.6, 3.484, 17.75], [7.644, 4.533, 21.259], [7.568, 8.51, 19.472], [9.896, 8.819, 24.87], [5.86, 3.851, 22.032], [1.842, 1.741, 24.532], [3.023, 1.699, 22.869], [3.856, 7.194, 16.849], [4.915, 5.811, 22.049], [6.849, 9.316, 15.709], [4.071, 3.518, 23.021], [8.628, 1.556, 23.021], [0.513, 0.327, 20.962], [0.542, 8.924, 20.57], [6.752, 4.892, 23.766], [5.897, 0.062, 21.917], [1.16, 0.811, 15.991], [9.708, 7.169, 22.984], [7.154, 7.882, 24.797], [5.879, 6.756, 23.845], [3.215, 0.834, 18.152], [9.822, 10.311, 22.73], [1.447, 3.691, 22.732], [1.923, 8.787, 24.685], [6.787, 2.06, 22.223], [3.533, 7.512, 14.84], [0.568, 7.062, 24.445], [1.665, 6.951, 22.747], [1.24, 6.389, 18.973], [4.803, 7.236, 20.596], [5.616, 1.235, 19.007], [1.834, 5.166, 24.755], [1.389, 10.14, 17.568], [10.034, 4.071, 19.004], [0.161, 7.528, 14.618], [4.968, 10.117, 18.024], [3.103, 8.077, 21.116], [8.662, 5.379, 22.986], [5.511, 5.712, 16.729], [0.98, 3.746, 20.654], [3.109, 8.89, 17.627], [0.851, 7.023, 20.772], [2.965, 5.312, 23.046], [0.454, 3.524, 24.426], [5.154, 3.956, 20.103], [8.324, 8.679, 23.392], [9.838, 1.559, 24.714], [1.105, 4.92, 17.714], [10.085, 5.314, 21.254], [5.474, 9.009, 19.823], [7.321, 10.472, 23.389], [3.872, 2.273, 19.468], [9.858, 5.35, 24.766], [5.578, 8.328, 16.909], [5.338, 8.527, 22.608], [7.399, 7.06, 22.389], [2.292, 5.243, 21.081], [3.884, 6.902, 24.107], [4.25, 0.16, 23.293], [0.333, 0.551, 18.948], [2.15, 3.56, 18.968], [8.581, 5.366, 19.716], [9.676, 1.858, 21.212], [6.65, 6.522, 19.494], [0.63, 10.409, 24.319], [10.26, 9.462, 13.114], [2.589, 5.679, 16.626], [2.014, 1.88, 20.96], [5.525, 4.912, 18.36], [7.305, 4.36, 18.25], [5.605, 0.345, 16.251], [3.763, 2.08, 15.645], [7.75, 4.818, 15.455], [9.073, 2.01, 16.151], [6.374, 4.568, 12.441], [1.254, 3.443, 16.001], [0.03, 2.314, 15.189], [7.805, 10.314, 13.484], [8.266, 1.668, 18.787], [1.661, 5.608, 14.206], [4.177, 2.814, 12.442], [7.66, 9.795, 20.957], [0.335, 1.458, 13.595], [10.068, 3.06, 11.617], [7.347, 6.929, 11.726]]}, "structure_after_r2SCAN": {"cell_angstrom": [10.5, 10.5, 30.0], "elements": "O O Si Si Si O O O Si O O Si O O Si O Si O Si Si O O O O O Si O Si O O O O Si O Si Si O O Si O O O O Si O O O O O O Si O O Si O O O O O O Si O Si O Si Si O O O Si Si O O O O O O O Hf O O Hf O Hf O Hf Hf O Hf O Hf Hf O O Hf O O O Hf O O O O O O Hf O O Hf O O Hf O O Hf O Hf O Hf O Hf Hf Hf O Hf O Hf O O O Hf O O O O O O O O O Hf O O Hf Ba O O W O O Ba Ba O O O W O Ba Ba O O O Ba O", "tags": "11100011100110011011101000011110000000100010011110101111001111101011100022111121112122111221121122212221122111211111211112212211121212112211111211111111111111111111", "positions_angstrom": [[4.168, 8.809, 10.042], [-0.011, 1.048, 9.639], [0.897, 6.401, 10.853], [5.177, 0.056, 6.869], [10.236, 8.836, 7.254], [8.065, 0.122, 8.568], [5.764, 3.247, 14.459], [1.906, 10.084, 10.483], [7.308, 0.485, 12.028], [1.141, 4.42, 7.648], [4.697, 5.555, 5.688], [3.826, 2.297, 10.876], [8.238, 8.035, 15.565], [2.021, 5.082, 5.283], [1.091, 3.98, 6.082], [1.88, 7.638, 11.304], [4.364, 8.129, 13.485], [6.965, 6.523, 6.831], [9.221, 10.319, 9.722], [4.759, 4.642, 9.422], [1.008, 6.376, 9.242], [5.476, 10.496, 8.432], [8.102, 6.825, 9.229], [4.266, 1.364, 6.469], [8.49, 2.088, 6.839], [3.159, 6.142, 5.814], [2.283, 10.496, 5.498], [5.156, 10.134, 9.982], [1.247, 5.028, 11.539], [2.241, 2.218, 10.419], [5.374, 5.828, 10.292], [9.384, 10.019, 6.458], [2.674, 8.983, 6.012], [4.204, 9.258, 6.589], [2.622, 1.268, 6.482], [8.585, 3.684, 6.495], [8.774, 4.814, 7.675], [2.877, 6.382, 7.401], [1.601, 0.92, 9.581], [6.706, 0.15, 6.262], [2.934, 7.616, 5.13], [1.292, 8.655, 6.843], [9.883, 6.12, 16.449], [8.154, 0.487, 6.99], [1.854, 2.555, 5.903], [8.798, 8.985, 10.744], [3.159, 4.799, 9.395], [5.704, 8.792, 13.972], [4.884, 3.144, 9.984], [9.471, 7.399, 7.062], [5.738, 3.146, 12.895], [7.084, 4.106, 5.904], [9.709, 3.954, 13.971], [9.817, 7.662, 15.849], [6.364, 10.036, 11.045], [4.77, 6.774, 12.622], [10.009, 3.853, 5.649], [5.543, 4.683, 8.052], [3.472, 9.153, 12.536], [9.843, 6.708, 11.252], [8.496, 7.409, 10.681], [6.637, 1.991, 12.185], [2.877, 8.904, 11.046], [2.164, 1.002, 8.041], [5.945, 6.08, 11.768], [2.068, 5.464, 8.464], [0.017, 8.824, 16.745], [4.252, 0.786, 10.649], [8.616, 0.801, 11.059], [8.352, 6.4, 7.694], [6.032, 5.204, 6.578], [10.206, 9.215, 8.835], [9.11, 3.678, 22.938], [1.604, 10.539, 22.319], [4.263, 1.682, 20.973], [4.061, 6.463, 18.625], [7.408, 9.89, 17.603], [8.978, 7.462, 19.427], [3.047, 8.939, 22.768], [4.424, 3.656, 17.499], [7.44, 4.732, 20.978], [7.387, 8.705, 19.167], [9.689, 9.023, 24.583], [5.666, 4.053, 21.771], [1.635, 1.944, 24.244], [2.816, 1.903, 22.581], [3.685, 7.369, 16.676], [4.71, 6.006, 21.774], [6.751, 9.48, 15.516], [3.864, 3.721, 22.734], [8.421, 1.76, 22.734], [0.304, 0.531, 20.68], [0.41, 9.139, 20.242], [6.545, 5.095, 23.479], [5.694, 0.278, 21.64], [0.942, 0.932, 15.692], [9.501, 7.373, 22.697], [6.947, 8.086, 24.509], [5.672, 6.959, 23.558], [2.999, 1.041, 17.847], [9.615, 10.514, 22.443], [1.24, 3.895, 22.445], [1.716, 8.991, 24.398], [6.576, 2.256, 21.94], [3.402, 7.641, 14.668], [0.361, 7.265, 24.158], [1.458, 7.155, 22.459], [1.073, 6.606, 18.692], [4.636, 7.449, 20.35], [5.404, 1.392, 18.736], [1.627, 5.37, 24.467], [1.189, 10.327, 17.32], [9.856, 4.26, 18.741], [0.056, 7.616, 14.405], [4.736, 10.294, 17.746], [2.93, 8.265, 20.837], [8.454, 5.583, 22.699], [5.33, 5.866, 16.476], [0.767, 3.934, 20.392], [2.912, 9.078, 17.386], [0.648, 7.223, 20.489], [2.758, 5.516, 22.759], [0.247, 3.727, 24.139], [4.955, 4.141, 19.84], [8.117, 8.882, 23.104], [9.631, 1.762, 24.426], [0.947, 5.105, 17.494], [9.877, 5.52, 20.977], [5.305, 9.181, 19.504], [7.114, 10.676, 23.102], [3.672, 2.471, 19.192], [9.651, 5.553, 24.479], [5.422, 8.485, 16.706], [5.131, 8.731, 22.321], [7.179, 7.276, 22.085], [2.075, 5.446, 20.797], [3.677, 7.106, 23.819], [4.043, 0.363, 23.006], [0.124, 0.775, 18.659], [1.967, 3.754, 18.717], [8.395, 5.56, 19.443], [9.47, 2.071, 20.924], [6.477, 6.682, 19.201], [0.423, 10.612, 24.032], [10.278, 9.668, 13.102], [2.439, 5.837, 16.396], [1.804, 2.068, 20.673], [5.359, 5.094, 18.114], [7.136, 4.528, 17.991], [5.413, 0.476, 15.98], [3.6, 2.268, 15.431], [7.636, 5.013, 15.278], [8.906, 2.202, 15.874], [6.331, 4.603, 12.351], [1.099, 3.59, 15.772], [-0.125, 2.504, 14.933], [7.74, 10.412, 13.468], [8.064, 1.867, 18.51], [1.57, 5.709, 14.02], [4.14, 2.846, 12.394], [7.473, 10.007, 20.635], [0.228, 1.691, 13.318], [9.866, 3.208, 11.437], [7.297, 6.968, 11.695]]}, "run_times": ["melt and quench of 2 cells with the learned potential PET-MAD, 64 runs (164 atoms): 1,806 to 5,911 s each on 4 vCPUs (AMD EPYC, Intel Xeon).", "r²SCAN relaxation, 127 runs (164 atoms): 127 to 850 s each on 16 vCPUs (AMD EPYC, Intel Xeon).", "HSE06 single point, 4 runs (164 atoms): 457 to 719 s each on 16 vCPUs (AMD EPYC)."]}